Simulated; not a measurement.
{"formula": "BaCuSi2", "space_group": "Pmmn", "property": "electric field gradients and quadrupole couplings", "method": {"name": "r²SCAN", "program": "dft", "known_error": "In our tests on 74 crystals, 83 quadrupole couplings of various elements lay typically 10% from the measured ones, and within 25% four times in five, though small ones can be far off."}, "notes": ["The gradients are for atoms at rest. Vzz is the tensor's principal value of largest size. A coupling is the size of eQVzz/h, for the isotope's tabulated quadrupole moment Q (Stone, IAEA, INDC(NDS)-0833, 2021)."], "caution": "Some of these results are doubtful; see the notes after them.", "values": {"sites": {"Ba": {"Vzz_1e21_V_per_m2": 4.09, "asymmetry": 0.86, "isotope": "137Ba", "quadrupole_coupling_size_MHz": 23.3, "highest_NQR_line_MHz": 13.0}, "Cu": {"Vzz_1e21_V_per_m2": 0.87, "asymmetry": 0.19, "Vzz_axis": "along b", "isotope": "63Cu", "quadrupole_coupling_size_MHz": 4.6, "highest_NQR_line_MHz": 2.31}, "Si": {"Vzz_1e21_V_per_m2": -1.75, "asymmetry": 0.48}}}, "structure": {"origin_choice": 2, "cell": {"a": 4.065, "b": 6.55, "c": 6.552}, "sites": [["Ba", "2a", 0.25, 0.25, 0.1238], ["Cu", "2b", 0.25, 0.75, 0.4203], ["Si", "4e", 0.25, 0.0598, 0.6365]], "relaxed_in": "r²SCAN", "starting_structure": "a calculated one from the Alexandria database"}, "ground_state": {"method": "r²SCAN", "program": "dft", "energy_above_hull_meV_per_atom": 70, "magnetic_order": "none"}, "notes_on_the_results": {"notes": ["At Cu, a coarser mesh of k-points changes the gradient by 5%.", "By Löwdin's projections, Cu's d orbitals hold 9.66 electrons, and dxy + dx²−y² − (dxz + dyz)/2 − dz² is +0.04, with z along the axis of Vzz. These counts move charge from anions to cations, so they compare only between sites with like neighbours, and to about 0.03 electron. A positive imbalance makes Vzz more positive, but uneven p orbitals, which aren't counted, often outweigh it.", "At Ba and Si, a coarser mesh of k-points may change the gradient by up to a quarter, or by 0.04 × 10²¹ V/m² where it is small.", "Where the asymmetry is near 1, Vzz's sign and axis say little."]}, "run_times": {"this_property": ["r²SCAN single point with electric field gradients, 2 runs (8 atoms): 11 s (1,078 k-points) and 14 s (2,268 k-points) on 16 vCPUs (AMD EPYC).", "r²SCAN single point (8 atoms, 504 k-points): 12 s on 4 vCPUs (AMD EPYC).", "Together these used 7.5 vCPU-minutes."]}}